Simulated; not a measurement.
{"material": "amorphous Co₇₈Nb₁₅B₇", "nominal_atomic_percent": {"B": 7.0, "Co": 78.0, "Nb": 15.0}, "how_its_cells_were_made": "The learned potential PET-OMat-S 1.0 cooled 4 melts of about 100 atoms (starting temperature 3100 to 3500 K) at 85 to 97 K/ps, with its pressure corrected to DFT's, to 45% of their starting temperature, and then to 300 K in a few ps. VASP, in r²SCAN at one k-point, with collinear spin from a ferromagnetic start, then relaxed each glass's atoms and volume at 0 K. So fast a quench leaves more disorder than a real glass has, and the composition may really crystallise or unmix.", "cell": "Number 2 of 4. One cell's values scatter about the glass's.", "atoms_in_the_cell": {"B": 7, "Co": 78, "Nb": 15}, "structure": {"method": "A learned potential's quench, relaxed in r²SCAN by VASP.", "cubic_cell_side_angstrom": 10.48, "positions_angstrom": {"B": [[8.11, 8.68, 1.23], [2.31, 10.24, 9.39], [9.59, 1.0, 10.45], [1.07, 6.24, 8.01], [4.55, 2.57, 10.41], [1.39, 9.29, 1.75], [8.0, 0.78, 4.35]], "Co": [[9.49, 9.41, 7.99], [1.4, 4.92, 2.81], [10.39, 4.22, 4.43], [2.88, 8.94, 6.39], [1.61, 2.74, 8.06], [0.7, 6.91, 9.82], [8.63, 7.39, 9.09], [9.54, 5.66, 2.78], [5.42, 5.68, 9.84], [4.0, 6.55, 5.68], [10.06, 1.95, 4.29], [7.63, 8.42, 7.06], [5.14, 8.52, 6.5], [1.1, 7.18, 1.82], [6.29, 0.16, 7.37], [4.4, 0.37, 6.08], [7.06, 6.98, 0.27], [5.93, 1.2, 9.43], [6.44, 6.71, 5.67], [3.69, 4.11, 9.29], [2.04, 5.25, 4.96], [2.68, 0.17, 2.75], [9.85, 10.19, 4.55], [6.13, 2.11, 1.14], [7.77, 0.28, 0.81], [0.04, 0.98, 6.72], [5.67, 3.08, 3.4], [4.74, 7.93, 10.39], [2.32, 0.52, 7.34], [8.01, 9.77, 3.01], [5.58, 5.37, 3.82], [7.94, 4.04, 3.83], [0.54, 0.74, 9.01], [4.16, 4.06, 5.32], [3.75, 1.8, 4.35], [6.4, 1.73, 5.38], [8.34, 0.33, 6.31], [0.49, 5.01, 0.82], [6.43, 4.07, 5.7], [9.88, 8.46, 2.7], [6.13, 8.86, 1.67], [4.77, 4.17, 1.21], [0.31, 2.63, 0.07], [1.39, 8.74, 8.3], [5.26, 7.86, 3.89], [6.69, 9.51, 5.09], [7.87, 1.97, 2.74], [8.54, 5.73, 5.35], [0.07, 6.65, 4.62], [2.39, 8.57, 0.03], [4.14, 9.66, 8.5], [0.11, 4.78, 6.87], [8.81, 8.2, 5.06], [0.4, 9.05, 6.2], [9.73, 3.38, 2.08], [5.04, 5.09, 7.42], [1.35, 4.66, 9.2], [5.26, 6.55, 1.79], [9.26, 6.85, 0.88], [5.97, 7.27, 8.25], [1.72, 0.4, 4.94], [1.57, 2.45, 2.85], [3.44, 4.02, 3.1], [6.2, 3.62, 9.56], [3.12, 1.61, 9.42], [3.58, 8.4, 2.13], [8.22, 2.53, 0.06], [2.4, 3.34, 0.67], [3.89, 9.53, 4.36], [8.43, 0.78, 8.79], [3.34, 6.39, 3.35], [9.83, 7.04, 7.13], [9.73, 2.82, 8.32], [2.66, 4.81, 7.17], [1.69, 7.01, 6.33], [3.84, 1.99, 1.89], [7.19, 2.53, 7.79], [1.71, 0.63, 0.7]], "Nb": [[5.72, 0.4, 3.09], [7.57, 5.33, 7.68], [1.74, 2.83, 5.63], [6.86, 9.25, 9.56], [3.34, 6.98, 8.45], [10.18, 0.61, 2.23], [7.21, 4.54, 1.5], [2.99, 5.97, 0.68], [4.37, 10.39, 0.51], [8.81, 3.03, 6.04], [7.54, 7.15, 3.08], [1.6, 8.52, 3.97], [10.15, 9.17, 0.04], [4.52, 2.52, 7.36], [9.17, 4.85, 9.75]]}}, "density": {"method": "The volume that VASP's r²SCAN gave after the learned potential's quench.", "known_error": "Against 31 measured amorphous metals it was 3% high on average, and its root-mean-square error in a change was 9%.", "g_per_cm3": 8.75}}